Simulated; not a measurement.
{"formula": "KB3H8", "space_group": "Cmcm", "property": "Bader charges", "method": {"name": "r²SCAN, with Bader's analysis of the density", "program": "our DFT code", "known_error": "In our tests on over 100 crystals, our DFT code's and VASP's mean charges of an element differed by 0.01 e in the median, and by about 0.3 e at most, in perchlorates, where our DFT code's match a calculation with all the electrons."}, "notes": ["Sites are numbered by element in the order of the structure's list, and are given only where an element's atoms differ by 0.05 e or more.", "A Bader charge is not an oxidation state: in a salt it's usually smaller, and in an alloy it also counts how the atoms share the space.", "Our own script averages the atoms' charges, and gives any maximum of the density on a bond between two like atoms of a non-metal or metalloid to those atoms.", "The remaining notes are on the crystal's structure and ground state.", "The gap in r²SCAN is typically 20 to 30% too narrow, by our tests."], "caution": "The crystal's structure or ground state is in some doubt; see the notes after the results.", "structure": {"cell": {"a": 7.243, "b": 7.974, "c": 8.046}, "sites": [["K", "4c", 0, 0.1657, 0.25], ["B", "4c", 0, 0.5912, 0.25], ["B", "8f", 0, 0.2172, 0.6383], ["H", "8f", 0, 0.3612, 0.5738], ["H", "8g", 0.1397, 0.5097, 0.25], ["H", "16h", 0.1408, 0.1552, 0.5872]], "relaxed_in": "r²SCAN", "starting_structure": "a measured one from the Crystallography Open Database"}, "values": {"mean_charges_e": {"K": 0.89, "B": 1.37, "H": -0.62}, "charges_of_unlike_sites_e": {"B1": 1.52, "B2": 1.29, "H1": -0.59, "H2": -0.64, "H3": -0.63}, "mean_basin_volumes_Å3": {"K": 21.4, "B": 4.6, "H": 10.1}}, "ground_state": {"method": "r²SCAN", "program": "our DFT code", "energy_above_hull_meV_per_atom": 56, "magnetic_order": "none"}, "notes_on_the_results": {"notes": ["The remaining notes are on the crystal's structure and ground state.", "Its volume ends 6% smaller than in the measured structure from which it began, which is beyond the usual error."]}, "run_times": {"this_property": ["Our DFT code, r²SCAN single point with Bader charges (24 atoms, 150 k-points): 29 s on 4 vCPUs (AMD EPYC)."]}}